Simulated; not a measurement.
{"formula": "La2Zr2O7", "space_group": "Fd-3m", "property": "point defect", "of": {"defect": "Nb on Zr's site"}, "method": {"name": "DD-RSH-CAM supercell at one k-point, with the atoms held where r²SCAN left them after a search in PBEsol, and corrected for its size", "program": "VASP 6.6.1, with our DFT code for the band gap and the permittivities, and pydefect 0.10.1 for the correction", "known_error": "Seventeen donors' levels were 0.19 eV from measured ones on average, but the six deeper than 0.1 eV were 0.4 off and the worst 1.7."}, "notes": ["Where Nb has a partly filled d or f shell, its levels are less sure, since its structures and spins are r²SCAN's, and a hybrid too can misplace such a shell.", "Only the nearest neighbours are listed, so longer bonds may be left out.", "The remaining notes are on the crystal's structure and ground state.", "The gap in r²SCAN is typically 20 to 30% too narrow, by our tests."], "caution": "Some of these results are doubtful; see the notes after them.", "values": {"host_band_gap_eV": 6.72, "stable_charges": null, "transition_levels": [{"charges": "+1/0", "above_valence_band_eV": 4.75, "below_conduction_band_eV": 1.97}, {"charges": "0/-2", "above_valence_band_eV": null, "below_conduction_band_eV": null}, {"charges": "-2/-3", "above_valence_band_eV": 6.13, "below_conduction_band_eV": 0.59}]}, "structure": {"origin_choice": 2, "cell": {"a": 10.814}, "sites": [["La", "16c", 0, 0, 0], ["Zr", "16d", 0.5, 0.5, 0.5], ["O", "8a", 0.125, 0.125, 0.125], ["O", "48f", 0.4184, 0.125, 0.125]], "relaxed_in": "r²SCAN", "starting_structure": "a measured one from the Crystallography Open Database"}, "ground_state": {"method": "r²SCAN", "program": "our DFT code", "energy_above_hull_meV_per_atom": 0, "magnetic_order": "none"}, "notes_on_the_results": {"notes": ["Charges from +1 to −3 were calculated, in a supercell of 88 atoms whose images lie 10.8 Å apart. There, at one mean-value k-point, away from Γ, VASP relaxed 15 defect structures with PBEsol, and then, with r²SCAN, the best at each charge that the defect held. A relaxation stops, often at its first step in the second functional, once it is predicted to gain under 4 meV more in the first or 8 meV in the second, and that gain is counted. One that runs out of steps may have up to 50 meV left. The size correction (after Kumagai and Oba) uses a static permittivity of 30.", "VASP then ran DD-RSH-CAM on five of the defect's structures and on the perfect cell, with the atoms held. Those are the states that were stable in r²SCAN or might become so, and the hybrid hasn't tested any other charge. The valence-band top is the perfect cell's highest level, moved by r²SCAN's step from its k-point to the true top, and the gap of 6.7 eV is DD-RSH-CAM's by our DFT code. DD-RSH-CAM's share of exact exchange falls from 100% at short range to 22% at long range, which is the inverse of the crystal's electronic permittivity, and is half way between at 0.3 Å. Where a band edge is made of d levels whose shell isn't full, DD-RSH-CAM's gap can be far too wide: by 1 to 3 eV in the monoxides from MnO to NiO (Liu et al., 2020, J. Phys.: Condens. Matter 32, 015502). In our tests it is 0.7 eV too wide in TiO₂, whose shell is empty, and in LiCoO₂, whose cobalt has no moment, it is 6.5 eV where HSE06 gives 4.2.", "At a charge of −1 it was run only without spin, between two states that have spin. So a lower state there may have been missed, and the level that skips it isn't settled.", "As the Fermi level rises through the gap, the defect's charge seems to go from +1 to 0, then −2, then −3. (+1/0) lies 4.75 eV above the valence-band top and 1.97 eV below the conduction-band bottom. (0/−2) isn't settled, and came out 5.58 eV above the valence-band top and 1.14 eV below the conduction-band bottom. It takes more than one electron at once (negative U), and there the charge −1 lies 0.17 eV higher. (−2/−3) lies 6.13 eV above the valence-band top and 0.59 eV below the conduction-band bottom.", "Counting from the valence-band top, the study from r²SCAN's energies, in HSE06's gap of 5.6 eV, has (+1/0) at 4.20 eV; (0/−1) at 4.41 eV; (−1/−2) at 4.75 eV; (−2/−3) at 4.76 eV. That puts (+1/0) 1.41 eV, (0/−1) 1.20 eV, (−1/−2) 0.85 eV and (−2/−3) 0.85 eV below HSE06's conduction-band bottom.", "At a charge of +1, it has 6 O at 2.02 Å, where Zr had 6 O at 2.11 Å. At a charge of 0, with one unpaired electron and 92% of the atoms' spin on one Nb, it has 6 O at 2.10 Å, where Zr had 6 O at 2.11 Å. At a charge of −2, with one unpaired electron and 88% of the atoms' spin on one Nb, it has 6 O at 2.11 to 2.23 Å, where Zr had 6 O at 2.11 Å, and lies 0.3 Å off the site. At a charge of −3, it has 6 O at 2.05 to 2.16 Å, where Zr had 6 O at 2.11 Å.", "In the study in r²SCAN, the last electron at a charge of −3 is bound hardly more deeply, if at all, than one that traps itself in the perfect crystal, which gains perhaps 0.85 eV with its self-interaction avoided. So it may belong or pass to the host, and that charge may not be stable.", "The remaining notes are on the crystal's structure and ground state.", "Learned potentials relaxed some other structures of this formula and put them higher, and DFT didn't calculate them, so one may still be lower."]}, "run_times": {"this_property": ["Our DFT code, r²SCAN DFPT permittivity and Born charges with their ground state (22 atoms, 3×3×3 k-mesh, further k-points of its own for the field's response): 9 s on 16 vCPUs (AMD EPYC).", "Our DFT code, RPA@r²SCAN dielectric matrix at one q-point with its ground state (22 atoms, 1 k-point, 1,319 empty bands, 150 eV screening cutoff): 14 s on 16 vCPUs (AMD EPYC).", "Our DFT code, DD-RSH-CAM single point (22 atoms, 16 k-points): 42 s on 16 vCPUs (Intel Xeon).", "Our DFT code, r²SCAN single point (22 atoms, 3×3×3 k-mesh): 5 s on 4 vCPUs (AMD EPYC).", "Our DFT code, HSE06 single point (22 atoms, 16 k-points): 23 s on 16 vCPUs (AMD EPYC).", "Our DFT code, r²SCAN single point with band energies (22 atoms, 4×4×4 k-mesh, bands at 4 k-points): 12 s on 4 vCPUs (AMD EPYC).", "Our DFT code, r²SCAN DFPT Γ-point phonons, permittivity and Born charges with their ground state (22 atoms, 3×3×3 k-mesh, further k-points of its own for the field's response): 35 s on 16 vCPUs (AMD EPYC).", "pydefect, finite-size charge corrections, 20 runs: 2 to 5 s each on 4 vCPUs, summing to 59 s.", "Its runs, timed or not, include those on the perfect crystal, and the semilocal search for the defect's structures."]}}